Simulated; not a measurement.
{"formula": "Ba2AgAu6Sn", "space_group": "C2/m", "property": "Mössbauer parameters", "of": {"nucleus": "119Sn"}, "method": {"name": "r²SCAN", "program": "dft", "known_error": "In our tests its isomer shifts missed 27 measured ones by 0.12 mm/s on average, and its splittings were typically a quarter off, and too large for tin(II)."}, "notes": ["The parameters are for atoms at rest. Velocities are for the γ ray of 23.87 keV. The splitting has the sign of eQVzz, for the excited level's tabulated quadrupole moment Q of −132 mb (Stone, IAEA, INDC(NDS)-0833, 2021).", "The isomer shift is against CaSnO₃ or SnO₂, from the density at the nucleus by a straight line that is fitted to the measured shifts of 27 sites. How well it ranks similar crystals hasn't been tested.", "Spin–orbit coupling is left out, which can move the gradients at and beside Au and Sn. In our tests it moved some heavy elements' by next to nothing, and Bi's in Bi₂Se₃ by over half."], "structure": {"cell": {"a": 13.399, "b": 5.655, "c": 9.446, "beta": 133.07}, "sites": [["Ba", "4i", 0.2578, 0, 0.8029], ["Ag", "2a", 0, 0, 0], ["Au", "4i", 0.2456, 0, 0.3957], ["Au", "8j", 0.0099, 0.2472, 0.2609], ["Sn", "2d", 0, 0.5, 0.5]], "relaxed_in": "r²SCAN", "starting_structure": "a calculated one from the Alexandria database"}, "values": {"sites": {"Sn": {"isomer_shift_mm_per_s": 1.92, "quadrupole_splitting_mm_per_s": 0.77, "Vzz_1e21_V_per_m2": -9.16, "asymmetry": 0.21, "Vzz_axis": "along b"}}}, "ground_state": {"method": "r²SCAN", "program": "dft", "energy_above_hull_meV_per_atom": 80, "magnetic_order": "none"}, "notes_on_the_results": {"notes": ["By Löwdin's projections, Sn's valence shell holds 1.56 s and 3.05 p electrons, of which the p orbital along the axis of Vzz holds 1.09 electrons, and the two across it 0.98 each on average. These counts move charge from anions to cations, so they compare only between sites with like neighbours, and to about 0.03 electron. In our tests an imbalance of under 0.2 electron followed the gradient poorly. In a few test crystals an s electron was worth about +3.6 mm/s of shift, and a p electron −0.4."]}, "run_times": {"this_property": ["r²SCAN single point with electric field gradients, 2 runs (10 atoms): 18 s (768 k-points) and 34 s (1,440 k-points) on 16 vCPUs (AMD EPYC).", "r²SCAN single point (10 atoms, 360 k-points): 20 s on 16 vCPUs (AMD EPYC).", "Together these used 19 vCPU-minutes."]}}